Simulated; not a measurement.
{"formula": "CuV2S4", "space_group": "Fd-3m", "property": "the elastic constants, and the bulk, shear and Young's moduli, in a hybrid", "method": {"name": "small strains in a hybrid, starting from the crystal as relaxed in B3LYP", "program": "dft", "run_in": "B3LYP", "in_general": "The crystal is strained slightly along each independent direction, in the hybrid that relaxed it and its own magnetic order. Each cell's atoms are relaxed on a coarse k-mesh, and r²SCAN's change of stress on a fine one corrects for that, except in a magnetic or correlated insulator, or where a strain nearly closes r²SCAN's gap. The moduli are Hill's means at 0 K. The DFT code relaxes the crystal and each strained cell's atoms, and gives the stresses. Our own scripts combine them and fit the constants.", "caveats": ["Those differ slightly, which adds to the error of any difference between the runs, and can by itself fail a check."]}, "caution": "Some of these results are doubtful; see the notes after them.", "values": {"bulk_modulus_in_GPa": null, "shear_modulus_in_GPa": null, "Young's_modulus_in_GPa": null}, "structure": {"origin_choice": 2, "cell": {"a": 10.078}, "sites": [["Cu", "8a", 0.125, 0.125, 0.125], ["V", "16d", 0.5, 0.5, 0.5], ["S", "32e", 0.2575, 0.2575, 0.2575]], "relaxed_in": "B3LYP", "starting_structure": "a calculated one from the Materials Project"}, "notes_on_the_results": {"notes": ["There are no reliable elastic constants in B3LYP. A strained cell lies 0.9 meV per atom lower than it would if its stress were linear in the strain, so the stresses give no reliable elastic constants. That can happen where a strain lets an open shell's orbitals or spins settle into another state, or where the crystal is near an instability.", "A linear fit to the stresses all the same gives, in GPa, C₁₁ = 78.0, C₁₂ = 80.3, C₄₄ = 34.8 (atoms relaxed under strains of about 2%, averaged over magnetic domains). By those the crystal would be mechanically unstable. These numbers may be far off, and don't count as results."]}, "run_times": {"this_calculation": ["r²SCAN relaxation in a fixed cell for the elastic constants, 9 runs (14 atoms, 8×8×8 k-mesh, spin-polarised): from 4.5 min (4 steps) to 30 min (6 steps) on 16 vCPUs, summing to 2.3 h.", "r²SCAN relaxation in a fixed cell for the elastic constants, with its SCF unconverged, 2 runs (14 atoms, 8×8×8 k-mesh, spin-polarised, 2 steps): 22 to 28 min each on 16 vCPUs.", "B3LYP relaxation in a fixed cell for the elastic constants, 9 runs (14 atoms, 3×3×3 k-mesh, spin-polarised): from 13 min (5 steps) to 55 min (7 steps) on 16 vCPUs, summing to 3.7 h.", "r²SCAN single point for the elastic constants, 13 runs (14 atoms, spin-polarised): from 20 s to 49 s (both of those: 3×3×3 k-mesh) on 4 vCPUs (Intel Xeon), summing to 7.4 min.", "r²SCAN single point for the elastic constants, 4 runs (14 atoms, 48 k-points, spin-polarised): 10 to 32 s each on 16 vCPUs, summing to 72 s.", "r²SCAN single point for the elastic constants, with its SCF unconverged, 2 runs (14 atoms, 8×8×8 k-mesh, spin-polarised): 4.3 to 6.5 min each on 16 vCPUs (AMD EPYC).", "r²SCAN single point for the elastic constants, 9 runs (14 atoms, 8×8×8 k-mesh, spin-polarised): 1.8 to 12 min each on 16 vCPUs, summing to 35 min.", "B3LYP single point for the elastic constants, 8 runs (14 atoms, 48 k-points, spin-polarised): 10 to 43 min each on 16 vCPUs, summing to 2.7 h.", "Together these used 166 vCPU-hours."]}}